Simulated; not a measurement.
{"formula": "Zn4Se3S", "space_group": "R3m", "property": "point defect", "of": {"defect": "Ho on Zn's site", "site": ["Zn", "3a", 0, 0, 0.7448]}, "method": {"name": "r²SCAN supercell at one k-point, searched from several starting structures in PBEsol, corrected for its size, and set against HSE06's band edges, with the 4f electrons of Ho held in the core, as many as Ho³⁺ has", "program": "VASP 6.6.1, with our DFT code for the band edges and the permittivity, and pydefect 0.10.1 for the correction", "known_error": "This sort of defect wasn't checked systematically, but donors' levels deeper than 0.1 eV were 0.4 eV from measured ones on average, and anion vacancies' 0.6 eV; any level at which the 4f shell of Ho gains or loses an electron is missing, and so is any charge that needs one; formation energies were 0.5 eV off for Schottky and Frenkel pairs, nearly all in halides, and a like calculation of neutral oxygen vacancies was 0.8 eV off."}, "notes": ["The 4f electrons of Ho are held in the core, so any band edge, level or trapping that they would bring is left out.", "The remaining notes are on the crystal's structure and ground state.", "The gap in r²SCAN is typically 20 to 30% too narrow, by our tests."], "caution": "Some of these results are doubtful; see the notes after them.", "values": {"host_band_gap_eV": 2.47, "stable_charges": [1, 0], "transition_levels": [{"charges": "+1/0", "above_valence_band_eV": 2.45, "below_conduction_band_eV": 0.02, "kind": "shallow donor"}], "formation_energy_with_fermi_level_at_valence_band_top_eV": {"+1": -0.41, "0": 2.04, "-1": 4.98}, "formation_energy_with_fermi_level_in_mid_gap_eV": 0.82, "growth_for_these_energies": {"favours_the_defect": "most", "chemical_potentials_from_elements_at_0_K_eV": {"Ho": -3.08, "Zn": 0.0}, "in_equilibrium_with": ["the phases into which the crystal would decompose, in its place", "elemental Zn", "solid ZnS from the Materials Project", "solid Ho₂S₃ (structure by analogy)"]}}, "structure": {"cell": {"a": 3.957, "c": 38.791}, "sites": [["Zn", "3a", 0, 0, 0], ["Zn", "3a", 0, 0, 0.2482], ["Zn", "3a", 0, 0, 0.4966], ["Zn", "3a", 0, 0, 0.7448], ["Se", "3a", 0, 0, 0.3114], ["Se", "3a", 0, 0, 0.5598], ["Se", "3a", 0, 0, 0.8081], ["S", "3a", 0, 0, 0.0602]], "relaxed_in": "r²SCAN", "starting_structure": "a calculated one from the Alexandria database"}, "ground_state": {"method": "r²SCAN", "program": "our DFT code", "energy_above_hull_meV_per_atom": 9, "magnetic_order": "none"}, "notes_on_the_results": {"notes": ["Charges from +1 to −1 were calculated, in a supercell of 56 atoms whose images lie 10.5 Å apart. There, at one mean-value k-point, away from Γ, VASP relaxed 15 defect structures with PBEsol, and then, with r²SCAN, the best at each charge that the defect held. A relaxation stops, often at its first step in the second functional, once it is predicted to gain under 4 meV more in the first or 8 meV in the second, and that gain is counted. One that runs out of steps may have up to 50 meV left. The size correction (after Kumagai and Oba) uses a static permittivity of 9.2 to 9.3 by axis. Of three sites it is on the one that is lowest at a charge of +1, by 0.48 and 0.54 eV in PBEsol. Its other charges were started only there, and on another site its levels may differ. Of the four sites that Zn has, only three were calculated.", "Aligned by the mean electrostatic potential, HSE06's valence-band top lies 0.35 eV below r²SCAN's, and its conduction-band bottom 0.22 eV above r²SCAN's, whose gap is 1.91 eV with the supercell's settings. Unless it is said below, a deep level stays put while those edges move, so its depth changes by that edge's shift.", "The level (+1/0) is shallow: no deeper state of its electron was found by a search that began in PBEsol, and a hydrogen-like model with a calculated band mass of 0.16 free-electron masses binds it by roughly 0.025 eV. No negative state was found to be stable in the gap (though the crossing (+1/−1) lies only 0.22 eV inside the conduction band).", "At a charge of +1, it has 3 S at 2.59 Å and 1 Se at 2.70 Å, where Zn had 3 S at 2.39 Å and 1 Se at 2.46 Å.", "At a charge of −1 it or the atoms near it can rearrange, but the best such structure that was found misses being stable by 0.47 eV where it comes nearest: it has 3 S at 2.61 to 2.67 Å, 1 Se at 2.73 Å and 2 Zn at 2.97 to 3.01 Å, where Zn had 3 S at 2.39 Å and 1 Se at 2.46 Å, and lies 0.3 Å off the site, and 2 Zn atoms have moved 0.9 to 1.0 Å towards the defect's site.", "These energies put the crystal 9 meV per atom above its competing phases of other formulas, which is within the functional's error, so it is taken as level with them, which narrows the chemical potentials' range or fixes them.", "With the Fermi level less than 0.41 eV above the valence-band top its energy is below zero, so it would form until it had pushed the Fermi level back.", "Only the nearest neighbours are listed, so longer bonds may be left out. HSE06 often makes so wide a gap too narrow, by a few tenths of an eV or, in the widest, by over 2 eV, so levels may lie further from one edge or both than is given, and one just inside the true gap may be missed. The edges' error also passes into the formation energies of charged states, and of those with a shallow or localised carrier."]}, "run_times": {"this_property": ["Our DFT code, r²SCAN single point (8 atoms, 64 k-points): 6 s on 4 vCPUs (Intel Xeon Platinum 8488C).", "Our DFT code, HSE06 single point (8 atoms, 64 k-points): 29 s on 16 vCPUs (AMD EPYC).", "Our DFT code, r²SCAN single point with band energies (8 atoms, 121 k-points, bands at 4 k-points): 11 s on 4 vCPUs (Intel Xeon Platinum 8488C).", "Our DFT code, r²SCAN DFPT Γ-point phonons, permittivity and Born charges with their ground state (8 atoms, 100 k-points, further k-points of its own for the field's response): 3.2 min on 4 vCPUs (AMD EPYC 7R32).", "pydefect, finite-size charge corrections, 21 runs: 2 to 4 s each on 4 vCPUs (AMD EPYC), summing to 53 s.", "Its runs, timed or not, include those on the perfect crystal, and any on an element, but not those behind its hull of competing phases."]}}